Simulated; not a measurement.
{"formula": "ErMo2SbO9", "space_group": "C2/c", "property": "electric field gradients and quadrupole couplings", "method": {"name": "r²SCAN", "program": "our DFT code", "known_error": "In our tests on 74 crystals, 83 quadrupole couplings of various elements lay typically 10% from the measured ones, and within 25% four times in five, though small ones can be far off."}, "notes": ["The gradients are for atoms at rest. Vzz is the tensor's principal value of largest size. A coupling is the size of eQVzz/h, for the isotope's tabulated quadrupole moment Q (Stone, IAEA, INDC(NDS)-0833, 2021). A site's number counts its element's sites in the structure's order.", "Spin–orbit coupling is left out, which can move the gradients at and beside Sb. In our tests it moved some heavy elements' by next to nothing, and Bi's in Bi₂Se₃ by over half.", "Any hyperfine field from the 4f moments of Er is left out.", "The remaining notes are on the crystal's structure and ground state.", "Er is calculated as trivalent, with its 4f electrons held in the core, so their moment and levels are left out. Its PAW file is pslibrary's, regenerated with an added f projector that was set by agreement with VASP.", "The gap in r²SCAN is usually too narrow, but the 4f levels that are left out, above all Pr's and Tb's, can really lie inside a wide gap, and make the real one narrower still.", "The ground state's values with spin–orbit coupling are our DFT code's without it, plus the changes that VASP finds in r²SCAN, since our DFT code can't add it with our PAW files that hold 4f electrons in the core."], "caution": "Some of these results are doubtful; see the notes after them.", "structure": {"cell": {"a": 12.85, "b": 14.012, "c": 10.65, "beta": 123.96}, "sites": [["Er", "4e", 0, 0.1262, 0.25], ["Er", "4e", 0, 0.6705, 0.25], ["Mo", "8f", 0.1529, 0.1069, 0.0263], ["Mo", "8f", 0.246, 0.1883, 0.695], ["Sb", "8f", 0.1353, 0.4812, 0.5337], ["O", "8f", 0.0183, 0.4411, 0.6017], ["O", "8f", 0.0812, 0.0137, 0.8983], ["O", "8f", 0.0824, 0.215, 0.9321], ["O", "8f", 0.116, 0.2629, 0.2705], ["O", "8f", 0.1321, 0.0886, 0.1751], ["O", "8f", 0.1399, 0.1658, 0.5021], ["O", "8f", 0.1781, 0.2701, 0.7541], ["O", "8f", 0.1867, 0.4085, 0.922], ["O", "8f", 0.2153, 0.4239, 0.2027]], "relaxed_in": "r²SCAN", "starting_structure": "a calculated one from the Materials Project"}, "values": {"sites": {"Er1": {"Vzz_1e21_V_per_m2": null}, "Er2": {"Vzz_1e21_V_per_m2": null}, "Mo1": {"Vzz_1e21_V_per_m2": 8.85, "asymmetry": 0.3, "isotope": "95Mo", "quadrupole_coupling_size_MHz": 4.71, "highest_NQR_line_MHz": 1.39}, "Mo2": {"Vzz_1e21_V_per_m2": 1.76, "asymmetry": 0.47, "isotope": "95Mo", "quadrupole_coupling_size_MHz": 0.934, "highest_NQR_line_MHz": 0.269}, "Sb": {"Vzz_1e21_V_per_m2": -39.8, "asymmetry": 0.06, "Vzz_axis": "at 38° to its shortest bond (to O)", "isotope": "121Sb", "quadrupole_coupling_size_MHz": 523, "highest_NQR_line_MHz": 157}, "O1": {"Vzz_1e21_V_per_m2": 6.3, "asymmetry": 0.94, "isotope": "17O", "quadrupole_coupling_size_MHz": 3.9, "highest_NQR_line_MHz": 1.04}, "O2": {"Vzz_1e21_V_per_m2": 2.39, "asymmetry": 0.98, "isotope": "17O", "quadrupole_coupling_size_MHz": 1.48, "highest_NQR_line_MHz": 0.393}, "O3": {"Vzz_1e21_V_per_m2": 2.63, "asymmetry": 0.26, "isotope": "17O", "quadrupole_coupling_size_MHz": 1.63, "highest_NQR_line_MHz": 0.483}, "O4": {"Vzz_1e21_V_per_m2": -2.47, "asymmetry": 0.74, "isotope": "17O", "quadrupole_coupling_size_MHz": 1.53, "highest_NQR_line_MHz": 0.423}, "O5": {"Vzz_1e21_V_per_m2": -3.24, "asymmetry": 0.85, "isotope": "17O", "quadrupole_coupling_size_MHz": 2.01, "highest_NQR_line_MHz": 0.544}, "O6": {"Vzz_1e21_V_per_m2": 2.52, "asymmetry": 0.51, "isotope": "17O", "quadrupole_coupling_size_MHz": 1.56, "highest_NQR_line_MHz": 0.446}, "O7": {"Vzz_1e21_V_per_m2": 1.8, "asymmetry": 0.7, "isotope": "17O", "quadrupole_coupling_size_MHz": 1.11, "highest_NQR_line_MHz": 0.309}, "O8": {"Vzz_1e21_V_per_m2": 3.86, "asymmetry": 0.56, "isotope": "17O", "quadrupole_coupling_size_MHz": 2.39, "highest_NQR_line_MHz": 0.68}, "O9": {"Vzz_1e21_V_per_m2": 8.66, "asymmetry": 0.1, "isotope": "17O", "quadrupole_coupling_size_MHz": 5.36, "highest_NQR_line_MHz": 1.6}}}, "ground_state": {"method": "r²SCAN", "program": "our DFT code", "energy_above_hull_meV_per_atom": 0, "magnetic_order_without_4f_moments": "none"}, "notes_on_the_results": {"notes": ["In 10²¹ V/m², Vzz comes out as +6.35 (asymmetry 0.78) at Er1 and +6.18 (asymmetry 0.04) at Er2. That isn't given as a value, since the 4f electrons are frozen as a round shell, which leaves out their own gradient.", "Among the atoms of Sb, Vzz lies along 2 different directions.", "By Löwdin's projections, Sb's p orbital along the axis of Vzz holds 0.84 electrons, and the two across it 0.49 each on average. These counts move charge from anions to cations, so they compare only between sites with like neighbours, and to about 0.03 electron. In our tests such counts followed large changes of a gradient, but not always those of about 10%.", "Where the asymmetry is near 1, Vzz's sign and axis say little."]}, "run_times": {"this_property": ["Our DFT code, r²SCAN single point with electric field gradients (52 atoms, 60 k-points): 52 s on 16 vCPUs (AMD EPYC).", "Our DFT code, r²SCAN single point (52 atoms, 60 k-points): 92 s on 16 vCPUs (Intel Xeon).", "Together these used 38 vCPU-minutes."]}}